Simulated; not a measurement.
{"formula": "RhPd6Pt", "space_group": "P4/mmm", "property": "Bader charges", "method": {"name": "r²SCAN, with Bader's analysis of the density", "program": "our DFT code", "known_error": "In our tests on over 100 crystals, our DFT code's and VASP's mean charges of an element differed by 0.01 e in the median, and by about 0.3 e at most, in perchlorates, where our DFT code's match a calculation with all the electrons."}, "notes": ["Sites are numbered by element in the order of the structure's list, and are given only where an element's atoms differ by 0.05 e or more.", "A Bader charge is not an oxidation state: in a salt it's usually smaller, and in an alloy it also counts how the atoms share the space.", "Our own script averages the atoms' charges, and gives any maximum of the density on a bond between two like atoms of a non-metal or metalloid to those atoms.", "Electrons between the atoms, as in an electride, count as an atom's unless the density has a maximum there.", "The values leave out spin–orbit coupling.", "The remaining notes are on the crystal's structure and ground state.", "The magnetic orders were compared without spin–orbit coupling, which is strong on Rh, and can change which is lowest.", "r²SCAN can give a metal moments that are too large, or that the real one lacks, and can choose the wrong order."], "structure": {"cell": {"a": 3.899, "c": 7.835}, "sites": [["Rh", "1a", 0, 0, 0], ["Pd", "1c", 0.5, 0.5, 0], ["Pd", "1d", 0.5, 0.5, 0.5], ["Pd", "4i", 0, 0.5, 0.2464], ["Pt", "1b", 0, 0, 0.5]], "relaxed_in": "r²SCAN", "starting_structure": "a calculated one from the Alexandria database"}, "values": {"mean_charges_e": {"Rh": 0.13, "Pd": 0.02, "Pt": -0.25}, "charges_of_unlike_sites_e": {"Pd1": -0.02, "Pd2": 0.07, "Pd3": 0.02}, "mean_basin_volumes_Å3": {"Rh": 14.8, "Pd": 14.6, "Pt": 17.0}}, "ground_state": {"method": "r²SCAN", "program": "our DFT code", "energy_above_hull_meV_per_atom": 38, "magnetic_order": "ferromagnetic"}, "run_times": {"this_property": ["Our DFT code, r²SCAN single point with Bader charges (8 atoms, 784 k-points, spin-polarised): 72 s on 4 vCPUs (AMD EPYC)."]}}